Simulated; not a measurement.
{"formula": "Pd5Cu6Au", "space_group": "Immm", "property": "optical response and colour of a metal", "method": {"name": "r²SCAN", "program": "dft", "known_error": "In our tests on 21 metals, its reflectance near 633 nm missed the measured one by 4 percentage points in the median, but by 19 to 28 in copper, TiN and AuAl₂, and in an earlier test by 38 in VN."}, "notes": ["The spectrum is that of independent particles, without local fields or spin–orbit coupling. The free electrons' damping isn't calculated, but taken as 0.1 eV. The transitions between bands are smeared by 0.1 eV, and their lifetimes, which would smooth peaks and dips, are left out.", "A reflectance is a flat surface's at normal incidence, and the colour is that of its mirror reflection in daylight. They and ε are means over polarisations. The film is free-standing and has that mean ε, and the sunlight is AM1.5G. The sphere is far smaller than the wavelength, and a value for a range is a mean over photon energy.", "r²SCAN puts the filled d bands of Cu too high, so any transitions from them begin too low, in a true metal by some tenths of an eV.", "The lowest plasmon is taken as the first energy at which ε₁ rises through zero with an ε₂ under 2, or under 5 if that zero is sharp."], "structure": {"cell": {"a": 4.229, "b": 5.997, "c": 12.686}, "sites": [["Pd", "2a", 0, 0, 0], ["Pd", "4i", 0, 0, 0.3342], ["Pd", "4j", 0.5, 0, 0.1677], ["Cu", "4h", 0, 0.2563, 0.5], ["Cu", "8l", 0, 0.2469, 0.1681], ["Au", "2d", 0.5, 0, 0.5]], "relaxed_in": "r²SCAN", "starting_structure": "a calculated one from the Alexandria database"}, "values": {"unscreened_plasma_energy_of_free_electrons_eV": 5.86, "polarisation_of_plasmon_and_onset": "none, as they are those of the mean ε", "lowest_plasmon_eV": null, "interband_onset_eV": null, "reflectance_percent": {"450 nm": 55, "550 nm": 61, "633 nm": 64, "650 nm": 65}, "permittivity_at_633_nm": {"ε1": -9.6, "ε2": 19}, "interband_ε2": {"0.5 eV": 17, "0.75 eV": 23, "1 eV": 29, "1.25 eV": 33, "1.5 eV": 30, "2 eV": 17, "3 eV": 9.6, "5 eV": 5.8}, "plasmonic_quality_−ε1/ε2_at_633_nm": 0.51, "colour_CIELAB": {"L*": 82, "a*": 0, "b*": 5, "C*": 5}, "sunlight_absorbed_by_an_opaque_piece_percent": 35, "daylight_through_a_10_nm_film_percent": 27, "width_of_hyperbolic_range_eV": 0.0, "absorption_of_a_small_sphere_in_water_um2_per_um3": {"400 to 700 nm": 20, "700 to 1350 nm": 4.6}, "mean_interband_ε2_from_800_to_2500_nm": 27}, "ground_state": {"method": "r²SCAN", "program": "dft", "energy_above_hull_meV_per_atom": 0, "magnetic_order": "none"}, "notes_on_the_results": {"notes": ["The free electrons' plasma energy is 5.86 eV (5.8 along a, 5.9 along b and 5.8 along c). The mean ε₁ first rises through zero at 7.08 eV, but with an ε₂ of 2.6 that is too damped to count as a plasmon. With such a loss a zero counts only if its width is under a fifth of its energy, and this one's width is 3.92 eV. The mean ε has no plasmon up to 24 eV.", "Up to 8 eV, the mean ε₂ of the transitions between bands has a local peak of 33 at 1.3 eV. It is already over 1 at 0.3 eV, the lowest energy that is looked at, so no onset is given.", "The absorption of a small sphere of it in water has no strong, clear peak between 0.5 and 5 eV, but rises to 71 μm² per μm³ by 5 eV. The sphere's plasmon needs ε₁ near −3.5 and a small ε₂."]}, "run_times": {"this_property": ["r²SCAN single point with independent-particle optics (12 atoms, 432 k-points, 190 bands, k·p interpolation between the k-points): 3.9 min on 4 vCPUs (Intel Xeon)."]}}